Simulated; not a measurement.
{"formula": "Mg8RuIr2", "space_group": "Immm", "property": "electric field gradients and quadrupole couplings", "method": {"name": "r²SCAN", "program": "dft", "known_error": "These runs use's own PAW data, which differ from the ground state's."}, "notes": ["The gradients are for atoms at rest. Vzz is the tensor's principal value of largest size. A coupling is the size of eQVzz/h, for the isotope's tabulated quadrupole moment Q (Stone, IAEA, INDC(NDS)-0833, 2021). A site's number counts its element's sites in the structure's order.", "Spin–orbit coupling is left out, which can move the gradients at and beside Ir. In our tests it moved some heavy elements' by next to nothing, and Bi's in Bi₂Se₃ by over half."], "caution": "Some of these results are doubtful; see the notes after them.", "structure": {"cell": {"a": 4.32, "b": 7.241, "c": 12.265}, "sites": [["Mg", "4g", 0, 0.3119, 0], ["Mg", "4i", 0, 0, 0.144], ["Mg", "8l", 0, 0.2152, 0.3443], ["Ru", "2b", 0, 0.5, 0.5], ["Ir", "4j", 0.5, 0, 0.2997]], "relaxed_in": "r²SCAN", "starting_structure": "a calculated one from the Alexandria database"}, "values": {"sites": {"Mg1": {"Vzz_1e21_V_per_m2": 1.5, "asymmetry": 0.83, "isotope": "25Mg", "quadrupole_coupling_size_MHz": 7.24, "highest_NQR_line_MHz": 1.97}, "Mg2": {"Vzz_1e21_V_per_m2": 2.25, "asymmetry": 0.34, "isotope": "25Mg", "quadrupole_coupling_size_MHz": 10.8, "highest_NQR_line_MHz": 3.18}, "Mg3": {"Vzz_1e21_V_per_m2": 1.04, "asymmetry": 0.94, "isotope": "25Mg", "quadrupole_coupling_size_MHz": 5.0, "highest_NQR_line_MHz": 1.34}, "Ru": {"Vzz_1e21_V_per_m2": -3.75, "asymmetry": 0.86, "isotope": "101Ru", "quadrupole_coupling_size_MHz": 41.7, "highest_NQR_line_MHz": 11.3}, "Ir": {"Vzz_1e21_V_per_m2": -16.7, "asymmetry": 0.38, "Vzz_axis": "along c", "isotope": "191Ir", "quadrupole_coupling_size_MHz": 330, "highest_NQR_line_MHz": 169}}}, "ground_state": {"method": "r²SCAN", "program": "dft", "energy_above_hull_meV_per_atom": 71, "magnetic_order": "none"}, "notes_on_the_results": {"notes": ["By Löwdin's projections in the DFT code, Ir's d orbitals hold 8.86 electrons, and dxy + dx²−y² − (dxz + dyz)/2 − dz² is +0.04, with z along the axis of Vzz. These counts move charge from anions to cations, so they compare only between sites with like neighbours, and to about 0.03 electron. A positive imbalance makes Vzz more positive, but uneven p orbitals, which aren't counted, often outweigh it.", "The gradient at Ir is less sure than the known error says.", "At Mg1, Mg2, Mg3 and Ru, a coarser mesh of k-points may change the gradient by up to a quarter, or by 0.04 × 10²¹ V/m² where it is small.", "Where the asymmetry is near 1, Vzz's sign and axis say little."]}, "run_times": {"this_property": ["r²SCAN single point with electric field gradients (11 atoms, 1,080 k-points): 82 s on 4 vCPUs (Intel Xeon).", "r²SCAN single point with electric field gradients on a coarser k-mesh as a check (11 atoms, 480 k-points): 17 s on 4 vCPUs (Intel Xeon).", "r²SCAN single point (11 atoms, 480 k-points): 33 s on 4 vCPUs (AMD EPYC).", "Together these used 8.8 vCPU-minutes."]}}